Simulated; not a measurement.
{"formula": "Tl2O2BrCl", "space_group": "Pmm2", "property": "effective masses", "method": {"name": "r²SCAN+rVV10 without spin–orbit coupling or phonons, as the bare bands' conductivity masses, averaged over each edge's carriers at 300 K", "program": "The DFT code and BoltzTraP2 26.3.1", "known_error": "In our tests against HSE06 with spin–orbit coupling, r²SCAN's mean masses were 8% off for the electrons of 12 semiconductors and 13% off for the holes of nine, which were mostly too light."}, "notes": ["The layers lie in the ab plane.", "A carrier's mass is the harmonic mean over directions.", "The distance to the next band is the least at one k-point, among the states within 0.1 eV of the edge.", "Coordinates of k are in the reciprocal axes of the conventional cell."], "caution": "Some of these results are doubtful; see the notes after them.", "values": {"electron_mass_mₑ": 0.25, "electron_masses_by_direction_mₑ": {"along a": 0.21, "along b": 0.26, "along c": 0.29}, "electron_mass_within_layers_mₑ": 0.23, "electron_density_of_states_mass_mₑ": 0.24, "effective_density_of_conduction_states_at_300_K_per_cm3": 3e+18, "conduction_bottom_at": "Γ", "distance_to_the_next_conduction_band_eV": 2.34, "hole_mass_mₑ": 2.0, "hole_masses_by_direction_mₑ": {"along a": 1.0, "along b": 2.1, "along c": 26}, "hole_mass_within_layers_mₑ": 1.4, "hole_density_of_states_mass_mₑ": 7.1, "effective_density_of_valence_states_at_300_K_per_cm3": 4.7e+20, "valence_top_at": "zone-boundary point k = (0.5, 0.5, 0)", "distance_to_the_next_valence_band_eV": 0.0}, "structure": {"cell": {"a": 3.731, "b": 4.181, "c": 8.426}, "sites": [["Tl", "1a", 0, 0, 0], ["Tl", "1d", 0.5, 0.5, 0.2537], ["Br", "1b", 0, 0.5, 0.4895], ["Cl", "1c", 0.5, 0, 0.7819], ["O", "1b", 0, 0.5, 0.0844], ["O", "1c", 0.5, 0, 0.1668]], "relaxed_in": "r²SCAN+rVV10", "starting_structure": "a calculated one from the Open Quantum Materials Database"}, "ground_state": {"method": "r²SCAN+rVV10", "program": "dft", "energy_above_hull_meV_per_atom": 1, "magnetic_order": "none"}, "notes_on_the_results": {"notes": ["HSE06 puts the valence top at zone-boundary point k = (0, 0.5, 0), so the holes' masses may differ from these.", "The remaining notes are on the crystal's structure and ground state.", "At its size, the gap in r²SCAN+rVV10 is typically 20 to 40% too narrow, by our tests, and can be under half the real one."]}, "run_times": {"this_property": ["r²SCAN+rVV10 single point with band energies, 2 runs (6 atoms, 64 k-points): 14 s (bands at 84 k-points) and 21 s (bands at 122 k-points) on 4 vCPUs (Intel Xeon).", "r²SCAN+rVV10 single point with band energies, 4 runs (6 atoms, 64 k-points): from 12 s (bands at 282 k-points) to 21 s (bands at 320 k-points) on 16 vCPUs (Intel Xeon), summing to 66 s.", "BoltzTraP2, band interpolation and Boltzmann transport (6 atoms, 5 bands, 695 irreducible k-points): 40 s on 4 vCPUs (AMD EPYC).", "Together these used 23 vCPU-minutes."]}}